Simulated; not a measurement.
{"formula": "Y8P4Se3", "space_group": "C2/m", "property": "plasma frequency and Fermi velocity", "method": {"name": "r²SCAN", "program": "The DFT code and BoltzTraP2 26.3.1", "known_error": "In our tests on 28 metals, its plasma frequencies missed the measured ones by 13% in the median and were mostly too high, most of all in the magnets Fe and FeSn, at 1.7 and 2.6 times the measured."}, "notes": ["BoltzTraP2 interpolated the bands from 1098 irreducible k-points. The sums over the Fermi surface are at 300 K, without spin–orbit coupling. The plasma frequency is Drude's, unscreened. All electrons are taken to have one mean free path λ, which isn't calculated. Correlations that make electrons heavier are left out."], "values": {"plasma_frequency_eV": 2.99, "rms_fermi_velocity_1e5_m_per_s": 4.26, "resistivity_times_mean_free_path_1e-16_ohm_m2": 26.7, "lowest_plasma_frequency_eV": 2.75, "highest_plasma_frequency_eV": 3.18, "resistivity_times_mean_free_path_along_best_axis_1e-16_ohm_m2": 23.8, "resistivity_times_mean_free_path_along_worst_axis_1e-16_ohm_m2": 30.7}, "structure": {"cell": {"a": 11.349, "b": 11.371, "c": 8.03, "beta": 134.87}, "sites": [["Y", "4g", 0, 0.2441, 0], ["Y", "4h", 0, 0.2427, 0.5], ["Y", "4i", 0.236, 0, 0.4844], ["Y", "4i", 0.242, 0, 0.9897], ["P", "2a", 0, 0, 0], ["P", "2c", 0, 0, 0.5], ["P", "4e", 0.25, 0.25, 0], ["Se", "2d", 0, 0.5, 0.5], ["Se", "4f", 0.25, 0.25, 0.5]], "relaxed_in": "r²SCAN", "starting_structure": "a calculated one from the Alexandria database"}, "ground_state": {"method": "r²SCAN", "program": "dft", "energy_above_hull_meV_per_atom": 41, "magnetic_order": "none"}, "notes_on_the_results": {"notes": ["The plasma frequency is 3.18 eV at 5° from [10−1], 3.02 along b and 2.75 at 21° from [101], with a root mean square of 2.99. On their own k-mesh, these sums have 0.46 states per eV and atom at the Fermi level.", "The resistivity times λ is 23.8 × 10⁻¹⁶ Ω m² at 18° from a, 26.5 along b and 30.7 at 18° from the normal to the ab plane, with a harmonic mean of 26.7."]}, "run_times": {"this_property": ["r²SCAN single point with band energies, 7 runs (15 atoms, 5×5×5 k-mesh): from 15 s (bands at 60 k-points) to 65 s (bands at 1,098 k-points) on 16 vCPUs (AMD EPYC), summing to 3.4 min.", "BoltzTraP2, band interpolation and Boltzmann transport, 4 runs (15 atoms, 4 bands): from 4 s (60 irreducible k-points) to 7 s (1,098 irreducible k-points) on 4 vCPUs (AMD EPYC), summing to 19 s.", "Together these used 56 vCPU-minutes."]}}